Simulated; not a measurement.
{"formula": "C28H26N4O6", "space_group": "P-1", "property": "refractive index and optical absorption", "method": {"name": "r²SCAN+rVV10 by independent particles, moved to HSE06's gap, without excitons, local fields, phonons or spin–orbit coupling", "program": "dft", "known_error": "In our tests on three crystals of molecules or rare-gas atoms the refractive index was 6 to 9% too high, partly because their relaxed cells are denser than the measured ones."}, "notes": ["Local fields, which are strong in a molecule or a molecular ion, would lower the index most along its bonds, and can halve the birefringence, though they hardly changed a carbonate's.", "The onsets rest on HSE06's gap, which is too narrow in such crystals, and leave out excitons, which lower a real edge and so take back much of that error, or reverse it. In our two tests, that gap lay 0.3 and 0.4 eV above the measured edge of absorption.", "Coordinates of k are in the reciprocal axes of the conventional cell.", "The remaining notes are on the crystal's structure and ground state.", "In a crystal of molecules, the gap in r²SCAN+rVV10 was typically 35 to 45% narrower than by G₀W₀ in our tests."], "values": {"refractive_index_at_long_wavelengths": 1.79, "electronic_permittivity": 3.3, "refractive_index_at_589_nm": 1.87, "refractive_index_at_589_nm_by_polarisation": {"at 48° from a": 1.56, "at 19° from b": 1.7, "at 41° from c": 2.35}, "birefringence_at_long_wavelengths": 0.645, "birefringence_at_589_nm": 0.789, "abbe_number": 13, "onset_of_direct_absorption_at_1_per_μm_eV": 3.74, "onset_above_band_gap_eV": 0.43, "onset_of_direct_absorption_at_10_per_μm_eV": 3.78, "direct_absorption_at_589_nm_per_μm": 0, "efficiency_of_an_ideal_solar_cell_0.5_μm_thick_by_direct_absorption_percent": 0.4}, "structure": {"cell": {"a": 4.912, "b": 9.764, "c": 13.383, "alpha": 85.85, "beta": 82.58, "gamma": 85.65}, "sites": [["C", "2i", 0.0313, 0.4439, 0.0401], ["C", "2i", 0.0638, 0.2668, 0.6227], ["C", "2i", 0.0734, 0.1548, 0.112], ["C", "2i", 0.1458, 0.7368, 0.846], ["C", "2i", 0.1157, 0.7415, 0.4505], ["C", "2i", 0.1591, 0.392, 0.645], ["C", "2i", 0.1487, 0.1452, 0.6758], ["C", "2i", 0.2711, 0.7619, 0.5109], ["C", "2i", 0.3328, 0.3938, 0.7185], ["C", "2i", 0.3211, 0.1486, 0.7496], ["C", "2i", 0.388, 0.7188, 0.1516], ["C", "2i", 0.4056, 0.1826, 0.364], ["C", "2i", 0.416, 0.2726, 0.772], ["C", "2i", 0.4412, 0.7888, 0.5775], ["H", "2i", 0.0848, 0.702, 0.7769], ["H", "2i", 0.0974, 0.4867, 0.604], ["H", "2i", 0.0778, 0.0482, 0.6589], ["H", "2i", 0.1826, 0.6995, 0.1897], ["H", "2i", 0.2035, 0.8402, 0.0405], ["H", "2i", 0.3415, 0.7843, 0.8262], ["H", "2i", 0.2815, 0.1538, 0.3096], ["H", "2i", 0.3745, 0.5947, 0.9392], ["H", "2i", 0.308, 0.9345, 0.1248], ["H", "2i", 0.4089, 0.4908, 0.7338], ["H", "2i", 0.3832, 0.0523, 0.7884], ["H", "2i", 0.4537, 0.6333, 0.1041], ["H", "2i", 0.452, 0.1402, 0.9605], ["O", "2i", 0.1049, 0.1403, 0.0183], ["O", "2i", 0.2031, 0.0853, 0.1753], ["O", "2i", 0.2657, 0.4184, 0.0637], ["N", "2i", 0.1845, 0.623, 0.9187], ["N", "2i", 0.362, 0.8455, 0.0846]], "relaxed_in": "r²SCAN+rVV10", "starting_structure": "a measured one from the Crystallography Open Database"}, "ground_state": {"method": "r²SCAN+rVV10", "program": "dft", "energy_above_hull_meV_per_atom": 273, "magnetic_order": "none"}, "notes_on_the_results": {"notes": ["Every transition is moved up by 0.75 eV, which makes the least direct gap 3.74 eV, as in HSE06. The band gap in HSE06 is 3.31 eV, and without phonons nothing is absorbed between the two.", "The transition across r²SCAN+rVV10's least direct gap, at the zone-boundary point k = (0.5, 0, 0), is weak: its Kane energy 2|p|²/m is 0.33 eV, as a mean over polarisations. That is summed over the 2 transitions within about 0.03 eV of the lowest. The first transition at that point whose mean Kane energy is 1 eV or more lies 0.11 eV higher. But absorption is strong just above that gap, so the transition across the least direct gap doesn't describe the edge.", "Some polarisation reaches 1 per μm at 3.74 eV, and at 4.66 eV all of them do, a spread of 0.91 eV. The first polarisation lies at 37° from c and the last at 42° from a, 83° apart.", "Up to 11 eV, the mean ε₂, smoothed by 0.1 eV, has peaks of 5.1 at 3.9 eV, 4.1 at 4.4 eV, 5.5 at 5.6 eV and 2.0 at 7.5 eV.", "The mean indices, the absorption, its onsets and the efficiency are from n and k averaged over the three principal polarisations, whose permittivities are the eigenvalues of the complex tensor. The electronic permittivity is the mean of those eigenvalues in the static limit, and so needn't be the mean index squared.", "At photon energies where a polarisation has a negative ε₁ and an ε₂ under 0.05, it reflects light and hardly absorbs it, so its k counts as zero in the absorption, the onsets and the efficiency.", "The remaining notes are on the crystal's structure and ground state.", "Its volume ends 6% smaller than in the measured structure from which it began. The calculation leaves out thermal and zero-point expansion."]}, "run_times": {"this_property": ["HSE06 single point with band energies (64 atoms, 20 k-points, bands at 7 k-points): 64 s on 32 vCPUs (Intel Xeon).", "r²SCAN+rVV10 single point with independent-particle optics (64 atoms, 30 k-points, 251 bands, k·p interpolation between the k-points): 32 s on 16 vCPUs (AMD EPYC).", "r²SCAN+rVV10 single point with independent-particle optics (64 atoms, 30 k-points, 1 k-point for the optics, 90 empty bands): 40 s on 16 vCPUs (Intel Xeon).", "Together these used 53 vCPU-minutes."]}}